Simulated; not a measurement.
{"material": "A free film of tetragonal (P4₂/nmc) ZrO2 with (101) faces, 6 layers of cations thick, at its crystal's own lattice, bare, doped with 1 × (1 N for O and 1 F for O) in the cell", "series": ["A free film of tetragonal (P4₂/nmc) ZrO2 with (101) faces, 6 layers of cations thick, at its crystal's own lattice, bare, doped with 1 × (a dopant's neutral group) in the cell. What changes is the dopant.", "A free film of a compound in the phase tetragonal (P4₂/nmc) with (101) faces, 6 layers of cations thick, at its crystal's own lattice, bare, doped with 1 × (1 N for O and 1 F for O) in the cell. What changes is the compound.", "A free film of ZrO2, 6 layers of cations thick, with 4 in each, at its crystal's own lattice, doped with 1 × (1 N for O and 1 F for O) in the cell. What changes is the phase and its face."], "method": "Plane-wave PAW DFT in VASP 6.6.1, with static nuclei and a 600 eV cutoff, on a neutral periodic film of Zr24O46NF with 14 Å of vacuum and a dipole correction. It was cut from the crystal's r²SCAN+rVV10 structure (indexed on a cell of 3.595, 3.595 and 5.204 Å at 90.0°, 90.0° and 90.0°), with a face of 7.189 × 7.275 Å at 60.4°. Energies are on a 1×2 k-mesh that is shifted off Γ. Levels are on a 2×2 one with Γ, which can miss a band's edge, and so are HSE06's energies, as differences from r²SCAN+rVV10's. One-shot HSE06 is HSE06's energy and levels on r²SCAN+rVV10's orbitals, without self-consistency. There is no vibrational energy, substrate or electrode. The cell has 24 cation sites, 4 in each layer, so the dopants aren't dilute. At each depth the learned potential PET-MAD, with an electrostatic term of ours, searched their sites and surroundings, from the undoped film's r²SCAN+rVV10 structure. The dopants stay in the named layers of cations, or for an anion beside them, and anything that only balances their charge may lie about a layer further. The middle is only 2 layers under a face's, so it isn't the bulk. It is both central layers, which dopants may share, so the sign of the vacuum's step there can depend on which the search took. r²SCAN+rVV10 relaxed the lowest few, with every atom free and steps from PET-MAD, and the other functionals' values are single points on the lowest that keeps the phase, or failing that the lowest. For the solution energy the undoped film takes up 1 HF and 1 NH3 and gives off 2 H2O, with molecules as free ones at 0 K. By our own mark, a doped film keeps its phase if the bonds of the half of its cations that lie furthest from the dopants are, as vectors, within 0.16 Å of the undoped film's on average.", "known_errors": ["r²SCAN+rVV10's segregation energies, against 4 estimated from annealed surfaces (Y in ZrO2 and Al2O3, Ca in MgO and Mg in Al2O3): 143% off on average (our mark is 50%), and 3 are too large in size; 4 of 4 have the right sign. This missed our marks. Their trends across dopants, and the solution energies, are unchecked.", "The crystals' ionisation energies in HSE06, one-shot or self-consistent, against 9 from photoemission on oxides and GaN: 7% off on average (our mark is 10%), and 3 are too large in size; the changes between them are 71% off (mark 50%), and 24 of 27 go the right way. This missed our marks.", "A search with twice the effort, from another seed, found a lower form, by over 0.05 eV a cell, in 3 of 35 of the dopants' depths that keep their phase. The largest gain was 1.05 eV a cell, or 70% of their mean solution energy.", "In PBEsol, Quantum ESPRESSO's energies for each area differ from VASP's by 1.1% on average, in 82 of our bare films.", "On average over the 319 of our bare ZrO2 films that had both, one-shot HSE06 differs from self-consistent HSE06 by 0.2% in the energy for each area, +0.05 eV (+0.6%) in the ionisation energy and +0.12 eV (+2.4%) in the gap.", "A dopant's own empty level may be further off. One-shot gaps are wider than self-consistent ones by 10% in TiO2, 32% in CeO2, and within 5% of them in our other compounds that had both.", "A doped film often has several nearly tied forms, and which is lowest can change the vacuum's step by 1 eV, or as much as its whole size."], "thickness_at_the_crystal's_density_nm": 1.77, "segregation_energy_eV_per_N": {"about": "The film's energy with the dopants there, over that with them in its middle.", "in the top layer": {"r²SCAN+rVV10": -0.891, "r²SCAN": -0.873, "PBEsol": -0.91, "LDA": -0.919, "one-shot HSE06": -0.954, "methods_agree_on_the_sign": "yes"}, "in the second layer": {"r²SCAN+rVV10": -0.134, "r²SCAN": -0.208, "PBEsol": -0.142, "LDA": 0.002, "one-shot HSE06": -0.289, "methods_agree_on_the_sign": "too close to tell"}}, "about_the_edges": "Against the vacuum beside each face. The film's own edges are its last filled and first empty levels, wherever in the film they lie.", "the_undoped_film's_own_edges_eV": {"r²SCAN+rVV10": {"top": {"ionisation_energy": 7.14, "electron_affinity": 2.93}, "bottom": {"ionisation_energy": 7.14, "electron_affinity": 2.93}, "gap": 4.21}, "one-shot HSE06": {"top": {"ionisation_energy": 7.88, "electron_affinity": 2.45}, "bottom": {"ionisation_energy": 7.88, "electron_affinity": 2.45}, "gap": 5.44}}, "about_the_sites": "Coordinations are Hoppe's effective ones, with their weighted bond lengths, and charges are Bader's.", "with_the_dopants": {"in the top layer": {"search": "PET-MAD relaxed 621 starts, of which 36 left the phase, and r²SCAN+rVV10 relaxed 4. Of PET-MAD's starts, 1 came from the forms that like dopants or hosts take. The others ended +0.00, +0.00 and +0.06 (out of the phase) eV from this one.", "r²SCAN+rVV10_change_in_the_bonds_far_from_them_A": 0.01, "that_change_in_each_layer_from_the_top_A": [0.2, 0.07, 0.02, 0.01, 0.0, 0.01], "solution_energy_eV_per_N": {"r²SCAN+rVV10": 0.987, "r²SCAN": 0.977, "PBEsol": 0.815, "LDA": 0.88, "one-shot HSE06": 0.814, "methods_agree_on_the_sign": "yes"}, "change_from_the_undoped_film_in_the_top's_vacuum_over_the_bottom's_eV": {"r²SCAN+rVV10": -0.25, "r²SCAN": -0.24, "PBEsol": -0.22, "LDA": -0.21}, "the_film's_own_edges_eV": {"r²SCAN+rVV10": {"top": {"ionisation_energy": 6.85, "electron_affinity": 2.69}, "bottom": {"ionisation_energy": 7.09, "electron_affinity": 2.93}, "gap": 4.16}, "one-shot HSE06": {"top": {"ionisation_energy": 7.47, "electron_affinity": 2.2}, "bottom": {"ionisation_energy": 7.72, "electron_affinity": 2.45}, "gap": 5.27}}, "r²SCAN+rVV10_sites": [{"what": "N", "depth_under_the_top_layer_A": 0.62, "as": "1 N on 4 cations at 2.11 Å, -1.63 e"}, {"what": "F", "depth_under_the_top_layer_A": -1.19, "distances_to_those_before_A": [4.3], "as": "1 F on 1 cation at 2.19 Å, -0.82 e"}]}, "in the second layer": {"search": "PET-MAD relaxed 573 starts, of which 2 left the phase, and r²SCAN+rVV10 relaxed 3. Of PET-MAD's starts, 1 came from the forms that like dopants or hosts take. The others ended +0.01 and +0.01 eV from this one.", "r²SCAN+rVV10_change_in_the_bonds_far_from_them_A": 0.04, "that_change_in_each_layer_from_the_top_A": [0.42, 0.37, 0.2, 0.07, 0.02, 0.02], "solution_energy_eV_per_N": {"r²SCAN+rVV10": 1.744, "r²SCAN": 1.642, "PBEsol": 1.583, "LDA": 1.801, "one-shot HSE06": 1.479, "methods_agree_on_the_sign": "yes"}, "change_from_the_undoped_film_in_the_top's_vacuum_over_the_bottom's_eV": {"r²SCAN+rVV10": -0.57, "r²SCAN": -0.57, "PBEsol": -0.53, "LDA": -0.53}, "the_film's_own_edges_eV": {"r²SCAN+rVV10": {"top": {"ionisation_energy": 6.58, "electron_affinity": 2.6}, "bottom": {"ionisation_energy": 7.14, "electron_affinity": 3.17}, "gap": 3.98}, "one-shot HSE06": {"top": {"ionisation_energy": 7.32, "electron_affinity": 2.14}, "bottom": {"ionisation_energy": 7.89, "electron_affinity": 2.71}, "gap": 5.18}}, "r²SCAN+rVV10_sites": [{"what": "F", "depth_under_the_top_layer_A": 4.06, "as": "1 F on 3 cations at 2.24 Å, -0.82 e"}, {"what": "N", "depth_under_the_top_layer_A": 2.29, "distances_to_those_before_A": [4.25], "as": "1 N on 4 cations at 2.11 Å, -1.66 e"}]}, "in the middle": {"search": "PET-MAD relaxed 637 starts, of which 266 left the phase, and r²SCAN+rVV10 relaxed 6. Of PET-MAD's starts, 2 came from the forms that like dopants or hosts take. The others ended +0.00, +0.03, +0.07 (out of the phase), +0.07 and +0.11 eV from this one.", "r²SCAN+rVV10_change_in_the_bonds_far_from_them_A": 0.07, "that_change_in_each_layer_from_the_top_A": [0.04, 0.02, 0.05, 0.14, 0.1, 0.14], "solution_energy_eV_per_N": {"r²SCAN+rVV10": 1.878, "r²SCAN": 1.85, "PBEsol": 1.725, "LDA": 1.799, "one-shot HSE06": 1.768, "methods_agree_on_the_sign": "yes"}, "change_from_the_undoped_film_in_the_top's_vacuum_over_the_bottom's_eV": {"r²SCAN+rVV10": 0.19, "r²SCAN": 0.19, "PBEsol": 0.17, "LDA": 0.17}, "the_film's_own_edges_eV": {"r²SCAN+rVV10": {"top": {"ionisation_energy": 7.15, "electron_affinity": 3.01}, "bottom": {"ionisation_energy": 6.96, "electron_affinity": 2.81}, "gap": 4.14}, "one-shot HSE06": {"top": {"ionisation_energy": 7.81, "electron_affinity": 2.52}, "bottom": {"ionisation_energy": 7.62, "electron_affinity": 2.32}, "gap": 5.29}}, "r²SCAN+rVV10_sites": [{"what": "N", "depth_under_the_top_layer_A": 8.17, "as": "1 N on 4 cations at 2.13 Å, -1.66 e"}, {"what": "F", "depth_under_the_top_layer_A": 9.77, "distances_to_those_before_A": [4.32], "as": "1 F on 4 cations at 2.37 Å, -0.82 e"}]}}, "r²SCAN+rVV10_structure_with_the_dopants_in_the_top_layer": {"cell_A": [[7.189, 0.0, 0.0], [3.595, 6.325, 0.0], [0.0, 0.0, 30.7]], "fractional_positions": {"F": "0.0751 0.3254 0.7718", "O": "0.6049 0.2835 0.7608; 0.1337 0.7422 0.7579; 0.6173 0.7448 0.7574; 0.2533 0.9879 0.7153; 0.2783 0.4008 0.7078; 0.8108 0.4029 0.7073; 0.4313 0.6273 0.6711; 0.9386 0.6168 0.6647; 0.4650 0.0686 0.6590; 0.9612 0.0699 0.6587; 0.5989 0.2965 0.6201; 0.1058 0.2840 0.6197; 0.6271 0.7281 0.6117; 0.1384 0.7281 0.6116; 0.2703 0.9535 0.5723; 0.7701 0.9545 0.5721; 0.8036 0.3894 0.5631; 0.3015 0.3899 0.5631; 0.9381 0.6180 0.5244; 0.4390 0.6167 0.5244; 0.4705 0.0517 0.5149; 0.9726 0.0516 0.5149; 0.6075 0.2793 0.4765; 0.1075 0.2799 0.4761; 0.1410 0.7127 0.4672; 0.6407 0.7130 0.4671; 0.7769 0.9412 0.4284; 0.2768 0.9411 0.4284; 0.8081 0.3771 0.4188; 0.3094 0.3771 0.4187; 0.9458 0.6022 0.3800; 0.4458 0.6025 0.3799; 0.4771 0.0407 0.3713; 0.9770 0.0409 0.3713; 0.1147 0.2663 0.3312; 0.6145 0.2663 0.3311; 0.1430 0.7067 0.3229; 0.6434 0.7067 0.3229; 0.2816 0.9289 0.2854; 0.7817 0.9291 0.2854; 0.8148 0.3660 0.2773; 0.3145 0.3663 0.2772; 0.4516 0.5912 0.2349; 0.9513 0.5916 0.2347; 0.4757 0.0386 0.2282; 0.9761 0.0385 0.2282", "Zr": "0.4501 0.5929 0.7374; 0.9410 0.6132 0.7325; 0.9352 0.0951 0.7311; 0.4694 0.0909 0.7311; 0.2844 0.9260 0.6404; 0.7877 0.9208 0.6401; 0.2820 0.4263 0.6396; 0.7869 0.4260 0.6393; 0.6207 0.2531 0.5442; 0.1223 0.2504 0.5438; 0.6196 0.7544 0.5435; 0.1206 0.7542 0.5435; 0.9585 0.5773 0.4480; 0.4590 0.5764 0.4479; 0.9573 0.0803 0.4472; 0.4572 0.0803 0.4472; 0.2967 0.9019 0.3525; 0.7968 0.9017 0.3525; 0.7936 0.4083 0.3506; 0.2935 0.4084 0.3505; 0.6358 0.2260 0.2588; 0.1361 0.2254 0.2588; 0.1261 0.7412 0.2549; 0.6263 0.7412 0.2549", "N": "0.7787 0.9408 0.7127"}}, "run_times": ["a crystal's r²SCAN+rVV10 relaxation in VASP, with steps from PET-MAD (12 atoms): 305 s on 16 vCPUs (AMD EPYC).", "a search of the faces with the learned potential PET-MAD, 2 runs (72 atoms): 197 to 273 s each on 16 vCPUs (Intel Xeon).", "a film's r²SCAN+rVV10 relaxation in VASP, with steps from PET-MAD, 17 runs (72 atoms): 682 to 2,330 s each on 16 vCPUs (AMD EPYC, Intel Xeon).", "a search of the dopants' sites with the learned potential PET-MAD, 12 runs (72 atoms): 270 to 703 s each on 32 vCPUs (AMD EPYC, Intel Xeon).", "a search of the dopants' sites with the learned potential PET-MAD, 3 runs (72 atoms): 44 to 100 s each on 8 vCPUs (AMD EPYC).", "a film's single points in VASP, in r²SCAN+rVV10, r²SCAN, PBEsol and the LDA, with Bader's charges by critic2, 4 runs (72 atoms): 1,494 to 3,036 s each on 16 vCPUs (AMD EPYC, Intel Xeon).", "a film's one-shot HSE06 single point in VASP, after one in r²SCAN+rVV10, 4 runs (72 atoms): 1,317 to 1,558 s each on 32 vCPUs (AMD EPYC).", "a crystal's single points in VASP, in r²SCAN+rVV10, r²SCAN, PBEsol and the LDA, with Bader's charges by critic2 (12 atoms): 263 s on 8 vCPUs (AMD EPYC).", "a crystal's one-shot HSE06 single point in VASP, after one in r²SCAN+rVV10 (12 atoms): 312 s on 8 vCPUs (AMD EPYC).", "a molecule's r²SCAN+rVV10 relaxation in VASP, and its single points in the other functionals, 3 runs (2 to 4 atoms): 344 to 496 s each on 16 vCPUs (AMD EPYC, Intel Xeon)."]}